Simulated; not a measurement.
{"formula": "K8HBr3Cl4", "space_group": "R-3m", "property": "band gap", "method": {"name": "HSE06, without phonons or spin–orbit coupling, but for the values that name the coupling", "program": "dft"}, "notes": ["Whether the gap is direct is left open, since the calculated cell is nearly 4 copies of a smaller one, whose bands it folds together."], "structure": {"cell": {"a": 8.938, "c": 21.878}, "sites": [["K", "6c", 0, 0, 0.2457], ["K", "18h", 0.1607, 0.8393, 0.0844], ["H", "3a", 0, 0, 0], ["Br", "9e", 0.5, 0, 0], ["Cl", "3b", 0, 0, 0.5], ["Cl", "9d", 0.5, 0, 0.5]], "relaxed_in": "r²SCAN+rVV10", "starting_structure": "a calculated one from the Alexandria database"}, "values": {"band_gap_eV": 4.63, "gap_type": null, "least_direct_gap_eV": null, "band_gap_with_spin_orbit_eV": 4.63}, "ground_state": {"method": "r²SCAN+rVV10", "program": "dft", "energy_above_hull_meV_per_atom": 18, "band_gap_eV": 4.04, "magnetic_order": "none"}, "notes_on_the_results": {"notes": ["Spin–orbit coupling doesn't change the gap in r²SCAN on this structure, and so is taken not to change HSE06's."], "on_the_method": {"known_error": "In our tests on ten ionic halides to which it gave 4 to 6 eV, HSE06 was 1.1 to 2.6 eV narrower than the measured band gap."}}, "run_times": {"this_property": ["HSE06 single point with band energies (16 atoms, 16 k-points, bands at 3 k-points): 14 s on 16 vCPUs (AMD EPYC).", "r²SCAN single point, 2 runs (16 atoms): 5 s (3×3×3 k-mesh) and 29 s (108 k-points) on 4 vCPUs.", "r²SCAN single point with band energies (16 atoms, 3×3×3 k-mesh, bands at 36 k-points): 19 s on 16 vCPUs (Intel Xeon).", "r²SCAN single point with band energies (16 atoms, 3×3×3 k-mesh, bands at 17 k-points): 17 s on 4 vCPUs (Intel Xeon).", "r²SCAN+SOC single point with band energies (16 atoms, 3×3×3 k-mesh, with a search for the band edges over many further k-points): 18 s on 16 vCPUs (Intel Xeon).", "Together these used 17 vCPU-minutes.", "Of these, the runs added for a study of the band edges with spin–orbit coupling (methods run: r²SCAN, r²SCAN+SOC) used 13 vCPU-minutes.", "A calculation may also rest on runs that weren't added for it."]}}